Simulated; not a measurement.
{"formula": "CuAsS2", "space_group": "R-3", "property": "effective masses", "method": {"name": "r²SCAN without spin–orbit coupling or phonons, as the bare bands' conductivity masses, averaged over each edge's carriers at 300 K", "program": "The DFT code and BoltzTraP2 26.3.1", "known_error": "In our tests against HSE06 with spin–orbit coupling, r²SCAN's mean masses were 8% off for the electrons of 12 semiconductors and 13% off for the holes of nine, which were mostly too light."}, "notes": ["A carrier's mass is the harmonic mean over directions.", "The distance to the next band is the least at one k-point, among the states within 0.1 eV of the edge.", "Coordinates of k are in the reciprocal axes of the conventional cell.", "The remaining notes are on the crystal's structure and ground state.", "r²SCAN puts Cu's and Ag's filled d levels too high, so such a compound's gap is typically 0.6 to 1.1 eV too narrow, and can close."], "caution": "The crystal's structure or ground state is in some doubt; see the notes after the results.", "values": {"electron_mass_mₑ": 1.7, "electron_masses_by_direction_mₑ": {"in the ab plane": 2.4, "along c": 1.1}, "electron_density_of_states_mass_mₑ": 4.6, "effective_density_of_conduction_states_at_300_K_per_cm3": 2.5e+20, "conduction_bottom_at": "near k = (0.53, −0.47, 0.4)", "distance_to_the_next_conduction_band_eV": 0.36, "hole_mass_mₑ": 1.3, "hole_masses_by_direction_mₑ": {"in the ab plane": 2.6, "along c": 0.64}, "hole_density_of_states_mass_mₑ": 1.7, "effective_density_of_valence_states_at_300_K_per_cm3": 5.5e+19, "valence_top_at": "Γ", "distance_to_the_next_valence_band_eV": 0.37}, "structure": {"cell": {"a": 13.941, "c": 9.139}, "sites": [["Cu", "18f", 0.0109, 0.2882, 0.2099], ["As", "18f", 0.0344, 0.1572, 0.8009], ["S", "18f", 0.0214, 0.429, 0.3441], ["S", "18f", 0.0348, 0.1605, 0.3259]], "relaxed_in": "r²SCAN", "starting_structure": "a calculated one from the Alexandria database"}, "ground_state": {"method": "r²SCAN", "program": "dft", "energy_above_hull_meV_per_atom": 106, "magnetic_order": "none"}, "notes_on_the_results": {"notes": ["The remaining notes are on the crystal's structure and ground state.", "Another structure of this formula, one built by analogy with a form of CuSbS₂, in space group Pnma, lies 50 meV per atom below the crystal."]}, "run_times": {"this_property": ["r²SCAN single point with band energies, 5 runs (24 atoms, 3×3×3 k-mesh): from 22 s (bands at 23 k-points) to 82 s (bands at 185 k-points) on 16 vCPUs (Intel Xeon), summing to 4.7 min.", "r²SCAN single point with band energies (24 atoms, 3×3×3 k-mesh, bands at 1 k-point): 15 s on 4 vCPUs (Intel Xeon).", "BoltzTraP2, band interpolation and Boltzmann transport (24 atoms, 5 bands, 435 irreducible k-points): 5 s on 4 vCPUs (Intel Xeon).", "Together these used 76 vCPU-minutes."]}}